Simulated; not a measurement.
{"formula": "Li2WO4", "space_group": "R-3", "property": "lattice thermal conductivity", "of": {"temperature_K": 600}, "method": {"name": "the phonons' Boltzmann equation with three-phonon, four-phonon and isotope scattering, and wave-like tunnelling between branches, on forces from r²SCAN", "program": "The DFT code, phono3py 4.13 and FourPhonon 1.3, with our own scripts for the force constants", "known_error": "In our test of r²SCAN near 300 K on 7 crystals with such strongly damped phonons, it was typically a factor of 1.4 from the measured value, and mostly too low."}, "notes": ["The conductivity is a mean over directions, for the perfect lattice as it is at 0 K, whether or not that survives to this temperature.", "The force constants were fitted to the forces in 48 randomly displaced supercells, with Born charges found by perturbation theory with r²SCAN.", "The strongest bonds set the cubic forces' share, which says little of a loosely held atom.", "The carriers' medians are weighted by the heat that each mode carries, and that of the free path needn't be the product of the other two. These medians follow whichever modes still carry the heat, so more scattering can raise them.", "Branches are counted from the lowest at each wavevector.", "The phonons' mesh has 135 wavevectors, and a listed mode's share of the heat is that of all its equivalent wavevectors together. The modes nearest Γ also stand for the longer waves that the mesh misses, so their shares, and those of the lowest frequencies, depend on the mesh. The four-phonon rates are sampled at random, so the lifetime and share of a mode that is scattered mostly that way can be far off.", "Tunnelling between branches is in the conductivity, and is left out of the shares of the heat and of the medians.", "Wavevectors q are in the reciprocal axes of the conventional cell. After ≡ comes the shortest equivalent one.", "The values leave out spin–orbit coupling.", "The remaining notes are on the crystal's structure and ground state.", "In a wide-gap oxide of Ti, V, Nb, Ta, Mo or W, the gap in r²SCAN is typically 0 to 15% below the measured edge of absorption, by our tests."], "caution": "Some of these results are doubtful; see the notes after them.", "values": {"conductivity_W_per_m_K": 1.8, "conductivity_by_axis_W_per_m_K": {"a": 1.6, "b": 1.6, "c": 2.1}, "isotopically_pure_conductivity_W_per_m_K": 1.8, "conductivity_in_100_nm_grains_W_per_m_K": 1.5, "conductivity_by_axis_within_one_100_nm_grain_W_per_m_K": {"a": 1.4, "b": 1.4, "c": 1.8}, "frequency_below_which_heat_is_carried_in_100_nm_grains_cm-1": {"50%": 37, "90%": 170}, "percent_of_heat_by_the_lowest_three_branches_in_100_nm_grains": 71, "lattice_thermal_diffusivity_mm2_per_s": 0.64, "isochoric_heat_capacity_MJ_per_m3_K": 2.77, "heat_carriers": {"median_free_path_nm": 21, "median_speed_km_per_s": 1.9, "median_lifetime_ps": 10, "percent_of_heat_capacity_that_carries_half_the_heat": 0.57}, "frequency_below_which_heat_is_carried_cm-1": {"50%": 35, "90%": 92}, "percent_of_heat_by_frequency_cm-1": {"0 to 50": 76, "50 to 100": 15, "100 to 150": 1, "150 to 200": 2, "200 to 250": 1, "250 to 300": 1, "over 300": 4}, "percent_of_heat_by_branch": {"1": 26, "2": 31, "3": 19, "4": 2, "5": 2, "6": 2, "7 to 126": 18}, "modes_that_carry_the_most_heat": [{"branch": 3, "at": "q = (1/3, 0, 0)", "equivalent_wavevectors": 6, "frequency_cm-1": 34, "speed_km_per_s": 3.4, "lifetime_ps": 14, "percent_of_heat": 8.2}, {"branch": 2, "at": "q = (1/3, 0, 0)", "equivalent_wavevectors": 6, "frequency_cm-1": 17, "speed_km_per_s": 1.9, "lifetime_ps": 29, "percent_of_heat": 5.8}, {"branch": 1, "at": "q = (1/3, 0, 0)", "equivalent_wavevectors": 6, "frequency_cm-1": 16, "speed_km_per_s": 1.9, "lifetime_ps": 24, "percent_of_heat": 4.3}, {"branch": 2, "at": "q = (1/3, 0, 1/5)", "equivalent_wavevectors": 6, "frequency_cm-1": 26, "speed_km_per_s": 2.2, "lifetime_ps": 16, "percent_of_heat": 3.5}, {"branch": 2, "at": "q = (0, 1/3, 1/5)", "equivalent_wavevectors": 6, "frequency_cm-1": 26, "speed_km_per_s": 2.2, "lifetime_ps": 16, "percent_of_heat": 3.3}, {"branch": 3, "at": "q = (0, 1/3, 1/5)", "equivalent_wavevectors": 6, "frequency_cm-1": 42, "speed_km_per_s": 3.1, "lifetime_ps": 7.4, "percent_of_heat": 3.0}, {"branch": 1, "at": "q = (0, 1/3, 1/5)", "equivalent_wavevectors": 6, "frequency_cm-1": 21, "speed_km_per_s": 1.9, "lifetime_ps": 19, "percent_of_heat": 3.0}, {"branch": 3, "at": "q = (0, 0, 1/5)", "equivalent_wavevectors": 2, "frequency_cm-1": 30, "speed_km_per_s": 4.0, "lifetime_ps": 14, "percent_of_heat": 3.0}], "heat_capacity_weighted_anharmonic_linewidth_percent_of_frequency": 5.9, "that_linewidth_without_four_phonon_scattering_percent": 3.2, "cubic_forces_at_classical_thermal_displacements_percent_of_harmonic": 22, "four_phonon_percent_of_heat_carrying_phonons_scattering": 24, "tunnelling_percent_of_conductivity": 32}, "structure": {"cell": {"a": 14.336, "c": 9.553}, "sites": [["Li", "18f", 0.0191, 0.2112, 0.4135], ["Li", "18f", 0.0241, 0.2148, 0.085], ["W", "18f", 0.0202, 0.2157, 0.7493], ["O", "18f", 0.0008, 0.3287, 0.7477], ["O", "18f", 0.0913, 0.2166, 0.9034], ["O", "18f", 0.0884, 0.2143, 0.5942], ["O", "18f", 0.098, 0.2073, 0.2495]], "relaxed_in": "r²SCAN", "starting_structure": "a measured one from the Crystallography Open Database"}, "ground_state": {"method": "r²SCAN", "program": "dft", "energy_above_hull_meV_per_atom": 0, "magnetic_order": "none"}, "notes_on_the_results": {"notes": ["The conductivity would be 25% higher without four-phonon scattering, and unchanged in the relaxation-time approximation.", "Our own correction for the longest sound waves, which phono3py's mesh samples poorly, gives 12% of the conductivity.", "The grains' walls are taken to scatter every phonon. The conductivity in grains includes 0.57 W/(m K) of tunnelling, which was calculated again with the walls' scattering added to the modes' widths. The values by axis within one grain include tunnelling.", "Tunnelling isn't calculated again for the mean values without four-phonon scattering and with one isotope of each element, but is held at 0.57 W/(m K).", "By the fitted force constants, the lowest optical mode at Γ is 46 cm⁻¹, moving the atoms mostly perpendicular to c, with 68% of its kinetic energy on W and 30% on O; and the lowest mode of the waves that double the cell, at q = (0, 1/2, 1) ≡ (1/2, 1/2, 0), is 30 cm⁻¹, moving the atoms mostly perpendicular to c, with 71% of its kinetic energy on W and 24% on O. Under 40 cm⁻¹ the fit can be off by tens of cm⁻¹, and can hide a weak instability. A mode can be low because its atoms are heavy, so these shares needn't show which atom is held most loosely.", "At 600 K its phonons are strongly damped. Heat then also shifts their frequencies, which is left out, and can change the value by a third or more.", "A separate calculation of its harmonic spectrum, by frozen waves, found no imaginary mode at its own wavevectors."]}, "run_times": {"this_property": ["Drawing of randomly displaced supercells: 4 s on 4 vCPUs (AMD EPYC).", "r²SCAN single point, 52 runs: from 9 s (126 atoms, 2 k-points) to 52 s (210 atoms, 4 k-points) on 16 vCPUs, summing to 21 min.", "r²SCAN DFPT permittivity and Born charges with their ground state (42 atoms, 3×3×3 k-mesh, further k-points of its own for the field's response): 15 s on 16 vCPUs (AMD EPYC).", "phono3py and FourPhonon, phonon Boltzmann transport with three-phonon scattering and randomly sampled four-phonon processes, after a fit of force constants to given forces (42 atoms, 135 three-phonon q-points): 11 min on 16 vCPUs (AMD EPYC).", "Together these used 8.7 vCPU-hours."]}}